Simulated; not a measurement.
{"what": "Decomposition of SiCl3OC(CH3)(CHC(CH3)(O)) in the gas", "formula": "SiC5H7O2Cl3", "about": "The first step by which one uncharged molecule falls into two, in the gas, which competes with atomic layer deposition. Routes of several steps, chains of radicals, reactions between molecules and those on surfaces weren't searched, and any of them can be far faster. The molecule is a precursor, a co-reactant or a possible by-product of a cycle that deposits a conductor, and may never have been made. Formulas show which atoms are joined, and no multiple bonds.", "method": {"program": "The DFT code, in Gaussian basis sets, with all electrons and scalar relativity (X2C), but for the values that are marked as in plane waves.", "search": "The learned potential OrbMol-v2 searched each species' shapes, conformers and spins. It also ranked the breaking of every bond outside a ring, and the usual eliminations, in which an atom or group moves through a ring of up to six to another that then leaves. It sought the saddles of up to six with low products. DFT followed the loss of each ligand from a metal, and what the potential found likeliest of the rest. Retro-ene steps, those that break two bonds of a ring, and most within one alkyl group weren't searched.", "structures": "The lowest few forms of each low spin, and the saddles, were relaxed in PBE0-D3(BJ), which also gave the harmonic vibrations. That used x2c-TZVPPall on C and H, and the energies' basis on other atoms.", "energies": "Single points on those structures, each with a search for lower electronic states, in x2c-TZVPPall (quadruple zeta from K on) with added diffuse functions, and with no counterpoise correction. Open shells are unrestricted, and so is a singlet where that lowers it. Each species has the spin that is lowest in ωB97M-V, which is the main method, and a saddle has the molecule's. ωB97M(2) is a double hybrid, which can fail badly for a partly filled d shell.", "CCSD(T)": "On restricted Hartree–Fock orbitals, in x2c-TZVPPall, plus MP2's change on going to x2c-QZVPPall with added diffuse functions. Hf to Hg instead have cc-pwCVTZ-PP and cc-pwCVQZ-PP, with core potentials. The valence is correlated, with any shells just under it. It isn't extrapolated to a complete basis.", "plane_waves": "Four functionals that are used on metals' surfaces are shown for comparison, and enter no rate. They are PAW single points on the same structures and spins, with 10 Å or more between periodic images, and cutoffs centred on 510 or 570 eV. RPBE has no dispersion, and optB88-vdW is close kin to rev-vdW-DF2, so their agreement shows little.", "thermal_terms": "An ideal gas of rigid rotors with unscaled harmonic vibrations, in one conformer. The entropy of modes under about 100 cm⁻¹ is damped by Grimme's formula. All the methods share these terms, and the spin–orbit shift.", "charges_and_bond_orders": "Intrinsic charges come from the DFT code's own form of intrinsic atomic orbitals, and bond orders are Wiberg–Mayer indices in similar orbitals.", "rates": "A channel with a saddle has transition-state theory's rate, with no tunnelling. One without is a rough ceiling, as no path was calculated: the equilibrium constant, times the rate at which its products would rejoin at every collision of hard spheres 5 Å across. That ceiling and kT/h cap every channel. A barrier to rejoining, a change of spin or the need to line up can make the real rate lower by powers of ten. Each is then slowed to 100 Pa of N2 by Lindemann and Hinshelwood's formula, with strong collisions and harmonic states. They're forward rates alone, and an error of 10 kJ/mol changes one 8-fold at 300 °C. The shared entropies' error can be tenfold too, and isn't in the spread."}, "check_against_measurements": "A check on 9 measured activation energies (of β-hydride elimination from alkyls of B, Al and Ga, and of the decay of SiH4, Si2H6 and GeH4) missed its marks, as only 5 gave a saddle in PBE0. With ωB97M-V added for such saddles, 9 of the same cases give one, and ωB97M-V is off by a mean of 10 kJ/mol (6.3%), and most on Si2H6, whose saddle lies under its products. Its changes between like molecules are 83% off, and too few are clear for a verdict. On 36 measured main-group bond enthalpies (nearly all to H, halogens or alkyls, and none of them to Ga or In), ωB97M-V is off by a mean of 10 kJ/mol (3.1%), and passes the marks that were set beforehand. Those had too few cases like this molecule's fastest channel to check it. Against 5 measured rates of silanes' and aluminium alkyls' eliminations at high pressure, the rates were off by a mean factor of 18.1 in ωB97M-V, 19.8 in PBE0-D3(BJ) and 86.0 in r²SCAN-D4. As free-energy barriers, in ωB97M-V, 8 differences between them of over 0.2 eV (0.68 on average) were 29% off, and 100% had the right sign. So ωB97M-V missed our pass mark (tenfold, with differences under 50% off and 85% right in sign). No transition metal's rate was checked, nor the slowing at low pressure.", "searched": {"starts_of_the_molecule": 44, "channels_ranked_by_the_learned_potential": 15, "saddles_sought": 2, "saddles_that_it_found": 2}, "doubts": ["A molecule with a ring or a multiple bond often falls apart fastest by a shift of hydrogen, a retro-ene step or its ring's opening, which the total lacks."], "channels": [{"reaction": "SiCl3OC(CH3)(CHC(CH3)(O)) → CH3C(O)CHCCH2 + SiCl3OH", "how": "H moves from C to O through a ring of 4 atoms, and the bond between that O and C breaks", "products_less_the_molecule": {"enthalpy_at_298_K_kJ_per_mol": {"ωB97M-V": 128.2, "PBE0-D3(BJ)": 142.2, "r²SCAN-D4": 136.0, "ωB97M(2)": 129.0, "CCSD(T)": 115.8}, "agreement": "They agree on its sign, and span 26 kJ/mol, or 21% of ωB97M-V's.", "the_same_in_plane_waves": {"rev-vdW-DF2": 129.0, "r²SCAN+rVV10": 140.3, "optB88-vdW": 127.3, "RPBE": 70.0}, "PBE0-D3(BJ)_entropy_at_298_K_and_1_bar_J_per_mol_K": 206}, "saddle": {"notes": "It's the lowest of 32 tries with the learned potential, refined in PBE0-D3(BJ). It was followed downhill to both sides in PBE0-D3(BJ).", "over_the_molecule": {"enthalpy_at_298_K_kJ_per_mol": {"ωB97M-V": 309.1, "PBE0-D3(BJ)": 312.7, "r²SCAN-D4": 295.4, "ωB97M(2)": 310.9, "CCSD(T)": 307.8}, "agreement": "They agree on its sign, and span 17 kJ/mol, or 6% of ωB97M-V's.", "the_same_in_plane_waves": {"rev-vdW-DF2": 278.6, "r²SCAN+rVV10": 298.5, "optB88-vdW": 276.3, "RPBE": 246.2}, "PBE0-D3(BJ)_entropy_at_298_K_and_1_bar_J_per_mol_K": 36}, "in_PBE0-D3(BJ)": {"imaginary_wavenumber_cm⁻¹": 1193, "breaking": [{"bond": "C–H", "length_Å": 1.223, "PBE0_order": 0.54}, {"bond": "C–O", "length_Å": 2.242, "PBE0_order": 0.21}], "forming": [{"bond": "O–H", "length_Å": 1.469, "PBE0_order": 0.21}], "atoms_Å": "C 0.000 0.000 0.000; H -0.863 0.164 0.650; H 0.291 0.929 -0.484; H -0.304 -0.738 -0.747; C 1.144 -0.537 0.803; O 2.220 -0.010 0.879; C 0.821 -1.828 1.526; H -0.155 -2.287 1.405; C 1.703 -2.364 2.297; C 2.749 -2.781 3.075; H 3.615 -3.170 2.543; H 2.018 -3.710 3.390; H 2.956 -2.179 3.956; O 0.676 -4.206 3.056; Si -0.780 -4.702 3.383; Cl -2.106 -3.772 2.090; Cl -1.406 -4.229 5.274; Cl -1.055 -6.712 3.156"}}, "forward_rate_at_300_°C": {"log10_per_s_in_100_Pa_of_N2": {"ωB97M-V": -13.3, "PBE0-D3(BJ)": -13.6, "r²SCAN-D4": -12.1, "ωB97M(2)": -13.5, "CCSD(T)": -13.2}, "in_ωB97M-V": {"at_high_pressure": {"log10_per_s": -13.3, "Arrhenius_energy_kJ_per_mol": 312, "log10_of_the_prefactor_per_s": 15.2}, "log10_of_the_share_of_10_Pa_of_this_reactant_that_this_step_alone_would_split_at_equilibrium": 0.0}}}, {"reaction": "SiCl3OC(CH3)(CHC(CH3)(O)) → CH3CCC(CH3)O + SiCl3OH", "how": "H moves from C to O through a ring of 4 atoms, and the bond between that O and C breaks", "products_less_the_molecule": {"enthalpy_at_298_K_kJ_per_mol": {"ωB97M-V": 142.8, "PBE0-D3(BJ)": 159.5, "r²SCAN-D4": 156.4, "ωB97M(2)": 134.7, "CCSD(T)": 124.3}, "agreement": "They agree on its sign, and span 35 kJ/mol, or 25% of ωB97M-V's.", "the_same_in_plane_waves": {"rev-vdW-DF2": 149.9, "r²SCAN+rVV10": 160.8, "optB88-vdW": 148.1, "RPBE": 84.6}, "PBE0-D3(BJ)_entropy_at_298_K_and_1_bar_J_per_mol_K": 223}, "saddle": {"notes": "It's the lowest of 24 tries with the learned potential, refined in PBE0-D3(BJ). Only the potential's own saddle, which lies close by, was followed downhill to both sides.", "over_the_molecule": {"enthalpy_at_298_K_kJ_per_mol": {"ωB97M-V": 312.9, "PBE0-D3(BJ)": 317.2, "r²SCAN-D4": 301.9, "ωB97M(2)": 311.1, "CCSD(T)": 308.1}, "agreement": "They agree on its sign, and span 15 kJ/mol, or 5% of ωB97M-V's.", "the_same_in_plane_waves": {"rev-vdW-DF2": 286.2, "r²SCAN+rVV10": 305.4, "optB88-vdW": 283.5, "RPBE": 254.3}, "PBE0-D3(BJ)_entropy_at_298_K_and_1_bar_J_per_mol_K": 39}, "in_PBE0-D3(BJ)": {"imaginary_wavenumber_cm⁻¹": 1327, "breaking": [{"bond": "C–H", "length_Å": 1.222, "PBE0_order": 0.53}, {"bond": "C–O", "length_Å": 2.179, "PBE0_order": 0.24}], "forming": [{"bond": "O–H", "length_Å": 1.462, "PBE0_order": 0.22}], "atoms_Å": "C 0.000 0.000 0.000; H -0.561 -0.389 0.853; H -0.598 0.713 -0.563; H 0.252 -0.859 -0.628; C 1.265 0.646 0.466; O 1.621 1.752 0.169; C 2.102 -0.221 1.345; H 2.463 -1.381 1.227; C 2.656 -0.221 2.470; C 3.196 -0.017 3.780; H 4.275 -0.169 3.782; H 2.728 -0.672 4.516; H 2.984 1.028 4.039; O 3.286 -2.264 2.052; Si 2.791 -3.495 2.908; Cl 0.801 -3.290 3.415; Cl 3.807 -3.616 4.686; Cl 2.976 -5.285 1.952"}}, "forward_rate_at_300_°C": {"log10_per_s_in_100_Pa_of_N2": {"ωB97M-V": -13.5, "PBE0-D3(BJ)": -13.9, "r²SCAN-D4": -12.5, "ωB97M(2)": -13.3, "CCSD(T)": -13.1}, "in_ωB97M-V": {"at_high_pressure": {"log10_per_s": -13.5, "Arrhenius_energy_kJ_per_mol": 316, "log10_of_the_prefactor_per_s": 15.3}, "log10_of_the_share_of_10_Pa_of_this_reactant_that_this_step_alone_would_split_at_equilibrium": 0.0}}}, {"reaction": "SiCl3OC(CH3)(CHC(CH3)(O)) → SiCl3OC(CH3)(CHCO) + CH3", "how": "a covalent bond breaks", "products_less_the_molecule": {"enthalpy_at_298_K_kJ_per_mol": {"ωB97M-V": 378.8, "PBE0-D3(BJ)": 369.8, "r²SCAN-D4": 348.1, "ωB97M(2)": 381.4, "CCSD(T)": 370.7}, "agreement": "They agree on its sign, and span 33 kJ/mol, or 9% of ωB97M-V's.", "the_same_in_plane_waves": {"rev-vdW-DF2": 367.2, "r²SCAN+rVV10": 351.5, "optB88-vdW": 358.7, "RPBE": 312.6}, "PBE0-D3(BJ)_entropy_at_298_K_and_1_bar_J_per_mol_K": 190}, "ceiling_on_the_forward_rate_at_300_°C": {"log10_per_s_in_100_Pa_of_N2": {"ωB97M-V": -14.5, "PBE0-D3(BJ)": -13.6, "r²SCAN-D4": -11.7, "ωB97M(2)": -14.7, "CCSD(T)": -13.7}, "in_ωB97M-V": {"at_high_pressure": {"log10_per_s": -14.5, "Arrhenius_energy_kJ_per_mol": 380, "log10_of_the_prefactor_per_s": 20.2}, "log10_of_the_share_of_10_Pa_of_this_reactant_that_this_step_alone_would_split_at_equilibrium": -10.2}}}, {"reaction": "SiCl3OC(CH3)(CHC(CH3)(O)) → SiCl3OC(CH3)(CHC(CH2)(O)) + H", "how": "a covalent bond breaks", "products_less_the_molecule": {"enthalpy_at_298_K_kJ_per_mol": {"ωB97M-V": 385.1, "PBE0-D3(BJ)": 369.9, "r²SCAN-D4": 363.1, "ωB97M(2)": 389.4, "CCSD(T)": 385.4}, "agreement": "They agree on its sign, and span 26 kJ/mol, or 7% of ωB97M-V's.", "the_same_in_plane_waves": {"rev-vdW-DF2": 373.1, "r²SCAN+rVV10": 363.3, "optB88-vdW": 368.8, "RPBE": 351.7}, "PBE0-D3(BJ)_entropy_at_298_K_and_1_bar_J_per_mol_K": 110}, "ceiling_on_the_forward_rate_at_300_°C": {"log10_per_s_in_100_Pa_of_N2": {"ωB97M-V": -18.6, "PBE0-D3(BJ)": -17.2, "r²SCAN-D4": -16.6, "ωB97M(2)": -19.0, "CCSD(T)": -18.7}, "in_ωB97M-V": {"at_high_pressure": {"log10_per_s": -18.6, "Arrhenius_energy_kJ_per_mol": 388, "log10_of_the_prefactor_per_s": 16.7}, "log10_of_the_share_of_10_Pa_of_this_reactant_that_this_step_alone_would_split_at_equilibrium": -12.6}}}], "these_channels_together": {"conditions": "10 Pa of the vapour in 100 Pa of N2. In ωB97M-V at 300 °C the fastest is SiCl3OC(CH3)(CHC(CH3)(O)) → CH3C(O)CHCCH2 + SiCl3OH, which has the rate of its saddle. It's for single molecules, with no oligomer counted.", "fastest_of_them_at_300_°C": {"ωB97M-V": "SiCl3OC(CH3)(CHC(CH3)(O)) → CH3C(O)CHCCH2 + SiCl3OH", "PBE0-D3(BJ)": "SiCl3OC(CH3)(CHC(CH3)(O)) → SiCl3OC(CH3)(CHCO) + CH3", "r²SCAN-D4": "SiCl3OC(CH3)(CHC(CH3)(O)) → SiCl3OC(CH3)(CHCO) + CH3", "ωB97M(2)": "SiCl3OC(CH3)(CHC(CH3)(O)) → CH3CCC(CH3)O + SiCl3OH", "CCSD(T)": "SiCl3OC(CH3)(CHC(CH3)(O)) → CH3CCC(CH3)O + SiCl3OH"}, "log10_of_the_forward_rate_per_s": {"100 °C": {"ωB97M-V": -28.4, "PBE0-D3(BJ)": -28.9, "r²SCAN-D4": -26.5, "ωB97M(2)": -28.4, "CCSD(T)": -28.0}, "200 °C": {"ωB97M-V": -19.1, "PBE0-D3(BJ)": -19.5, "r²SCAN-D4": -17.6, "ωB97M(2)": -19.1, "CCSD(T)": -18.8}, "300 °C": {"ωB97M-V": -13.1, "PBE0-D3(BJ)": -13.2, "r²SCAN-D4": -11.5, "ωB97M(2)": -13.1, "CCSD(T)": -12.8}, "400 °C": {"ωB97M-V": -8.7, "PBE0-D3(BJ)": -8.5, "r²SCAN-D4": -6.9, "ωB97M(2)": -8.8, "CCSD(T)": -8.3}}, "spread_across_methods_in_powers_of_ten": {"100 °C": 2.4, "200 °C": 1.9, "300 °C": 1.8, "400 °C": 1.9}, "°C_at_which_the_forward_rate_reaches_0.01_per_s": {"ωB97M-V": 620, "PBE0-D3(BJ)": 600, "r²SCAN-D4": 550, "ωB97M(2)": 625, "CCSD(T)": 600}, "°C_at_which_SiCl3OC(CH3)(CHC(CH3)(O)) → CH3C(O)CHCCH2 + SiCl3OH_alone_would_split_1%_of_10_Pa_of_its_reactant_at_equilibrium": {"ωB97M-V": 80, "PBE0-D3(BJ)": 120, "r²SCAN-D4": 105, "ωB97M(2)": 85, "CCSD(T)": 50}}, "species": [{"species": "SiCl3OC(CH3)(CHC(CH3)(O))", "spin_in_ωB97M-V": "singlet", "in_PBE0-D3(BJ)": {"bond_lengths_Å": {"C–H": [1.08, 1.09], "C–C": [1.37, 1.4, 1.48, 1.49], "C–O": [1.26, 1.3], "Si–O": [1.72], "Si–Cl": [2.06, 2.07, 2.12]}, "further_contact_that_closes_a_ring_Å": {"Si–O": 1.87}, "dipole_moment_D": 8.15, "highest_filled_level_eV": -7.67, "orbital_gap_eV": 5.02, "zero_point_energy_kJ_per_mol": 314.2, "entropy_at_298_K_J_per_mol_K": 482, "atoms_Å": "C 0.000 0.000 0.000; H -0.323 -0.482 -0.925; H -0.905 0.272 0.548; H 0.576 0.893 -0.230; C 0.780 -0.970 0.805; O 0.127 -2.060 1.085; C 2.074 -0.746 1.196; H 2.564 0.177 0.932; C 2.786 -1.759 1.855; C 4.223 -1.604 2.201; H 4.768 -2.498 1.895; H 4.308 -1.532 3.288; H 4.663 -0.719 1.746; O 2.251 -2.854 2.181; Si 0.448 -3.345 2.180; Cl -1.603 -3.862 2.126; Cl 0.471 -2.883 4.201; Cl 1.111 -5.163 1.462"}}, {"species": "CH3", "spin_in_ωB97M-V": "doublet", "in_PBE0-D3(BJ)": {"bond_lengths_Å": {"C–H": [1.08]}, "atoms_Å": "C 0.000 0.000 0.000; H 0.208 0.568 0.894; H -0.318 -1.029 0.076; H 0.110 0.460 -0.970"}}, {"species": "SiCl3OC(CH3)(CHCO)", "spin_in_ωB97M-V": "doublet", "in_PBE0-D3(BJ)": {"bond_lengths_Å": {"C–H": [1.08, 1.09, 1.1], "C–C": [1.33, 1.41, 1.48], "C–O": [1.16, 1.39], "Si–O": [1.62], "Si–Cl": [2.02, 2.03]}, "atoms_Å": "C 0.000 0.000 0.000; H 0.056 0.729 0.811; H 0.934 -0.561 -0.023; H -0.081 0.563 -0.940; C -1.147 -0.915 0.181; C -1.142 -2.268 -0.232; H -0.204 -2.773 -0.424; C -2.237 -2.999 -0.431; O -3.182 -3.655 -0.558; O -2.392 -0.322 0.313; Si -3.118 -0.067 1.742; Cl -3.323 -1.800 2.770; Cl -4.929 0.715 1.319; Cl -2.058 1.231 2.887"}}, {"species": "SiCl3OC(CH3)(CHC(CH2)(O))", "spin_in_ωB97M-V": "doublet", "in_PBE0-D3(BJ)": {"bond_lengths_Å": {"C–H": [1.08, 1.09], "C–C": [1.39, 1.41, 1.49], "C–O": [1.26, 1.32], "Si–O": [1.69], "Si–Cl": [2.07, 2.11]}, "further_contact_that_closes_a_ring_Å": {"Si–O": 1.92}, "atoms_Å": "C 0.000 0.000 0.000; H 0.970 0.461 0.115; H -0.297 -0.400 -0.958; C -0.866 -0.078 1.088; O -0.432 0.434 2.227; C -2.119 -0.669 0.962; H -2.418 -1.071 0.006; C -2.992 -0.748 2.062; C -4.335 -1.380 1.948; H -4.542 -1.730 0.939; H -4.392 -2.217 2.646; H -5.094 -0.657 2.252; O -2.675 -0.291 3.189; Si -1.081 0.592 3.778; Cl -2.349 2.180 4.160; Cl 0.672 1.564 4.437; Cl -0.927 -1.007 5.082"}}, {"species": "H", "spin_in_ωB97M-V": "doublet"}, {"species": "CH3C(O)CHCCH2", "spin_in_ωB97M-V": "singlet", "in_PBE0-D3(BJ)": {"bond_lengths_Å": {"C–H": [1.08, 1.09], "C–C": [1.3, 1.31, 1.48, 1.5], "C–O": [1.21]}, "atoms_Å": "C 0.000 0.000 0.000; H 0.702 -0.449 0.694; H 0.006 -0.351 -1.026; C -0.824 0.923 0.386; C -1.644 1.864 0.771; H -2.629 1.617 1.155; C -1.323 3.312 0.723; C 0.025 3.719 0.200; H 0.817 3.267 0.800; H 0.158 3.363 -0.823; H 0.109 4.803 0.230; O -2.141 4.119 1.101"}}, {"species": "SiCl3OH", "spin_in_ωB97M-V": "singlet", "in_PBE0-D3(BJ)": {"bond_lengths_Å": {"O–H": [0.96], "Si–O": [1.62], "Si–Cl": [2.02, 2.03]}, "atoms_Å": "O 0.000 0.000 0.000; H 0.951 0.058 -0.100; Si -0.927 0.239 -1.302; Cl -0.520 -1.119 -2.757; Cl -0.641 2.092 -2.082; Cl -2.839 0.039 -0.691"}}, {"species": "CH3CCC(CH3)O", "spin_in_ωB97M-V": "singlet", "in_PBE0-D3(BJ)": {"bond_lengths_Å": {"C–H": [1.09], "C–C": [1.2, 1.45, 1.5], "C–O": [1.21]}, "atoms_Å": "C 0.000 0.000 0.000; H 0.691 0.000 0.846; H -0.828 0.668 0.247; H -0.394 -1.011 -0.119; C 0.674 0.449 -1.198; C 1.239 0.847 -2.184; C 1.915 1.302 -3.381; C 2.097 0.265 -4.452; H 1.124 -0.126 -4.758; H 2.669 -0.577 -4.058; H 2.612 0.703 -5.305; O 2.301 2.442 -3.495"}}], "relaxed_again_in_plane_waves": {"method": "From the same search, relaxed in rev-vdW-DF2 with the spin held, and with vibrations by finite differences. Its entropy is harmonic, at 1 bar, with softer modes raised to 50 cm⁻¹.", "species": [{"species": "SiCl3OC(CH3)(CHC(CH3)(O))", "in_rev-vdW-DF2": {"spin": "singlet", "entropy_at_298_K_J_per_mol_K": 496, "wavenumbers_cm⁻¹_(imaginary_as_negative)": "35 55 70 81 112 138 153 198 205 224 239 277 318 347 424 447 450 505 536 569 613 644 695 788 945 950 1004 1008 1018 1027 1163 1291 1344 1354 1371 1413 1414 1426 1438 1528 1578 2954 2956 3010 3018 3063 3064 3136"}}]}, "run_times": ["search over shapes, conformers and spins, with the learned potential OrbMol-v2, 7 runs (4 to 18 atoms): 16 to 173 s each on 4 vCPUs (AMD EPYC, Intel Xeon).", "rev-vdW-DF2 relaxations and vibrations in plane waves, in the DFT code (18 atoms): 1,578 s on 8 vCPUs (AMD EPYC).", "single points in four functionals in plane waves, in the DFT code, in which at least one calculation stopped for want of memory, 5 runs (17 to 18 atoms): 66 to 139 s each on 8 vCPUs (AMD EPYC).", "single points in four functionals in plane waves, in the DFT code, 5 runs (17 to 18 atoms): 83 to 139 s each on 16 vCPUs (AMD EPYC).", "PBE0-D3(BJ) relaxations and vibrations, in the DFT code, 3 runs (14 to 18 atoms): 229 to 469 s each on 8 vCPUs (AMD EPYC).", "single points in four functionals, with PBE0's charges and bond orders, in the DFT code, 5 runs (14 to 18 atoms): 94 to 137 s each on 8 vCPUs (AMD EPYC).", "survey of the ways to fall apart, with the learned potential OrbMol-v2 (18 atoms): 102 s on 4 vCPUs (AMD EPYC).", "CCSD(T) in a triple-zeta basis, and MP2 in a quadruple-zeta one, in the DFT code, 4 runs (14 to 18 atoms): 326 to 1,316 s each on 32 vCPUs (AMD EPYC).", "PBE0-D3(BJ) relaxations and vibrations, in the DFT code, 5 runs (1 to 12 atoms): 3 to 128 s each on 4 vCPUs (AMD EPYC).", "single points in four functionals, with PBE0's charges and bond orders, in the DFT code, 5 runs (1 to 12 atoms): 4 to 36 s each on 4 vCPUs (AMD EPYC).", "CCSD(T) in a triple-zeta basis, and MP2 in a quadruple-zeta one, in the DFT code, 2 runs (1 to 4 atoms): 2 to 4 s each on 4 vCPUs (AMD EPYC).", "single points in four functionals in plane waves, in the DFT code, 6 runs (1 to 14 atoms): 67 to 177 s each on 8 vCPUs (AMD EPYC).", "CCSD(T) in a triple-zeta basis, and MP2 in a quadruple-zeta one, in the DFT code, in which at least one calculation stopped for want of memory (14 atoms): 168 s on 16 vCPUs (AMD EPYC).", "CCSD(T) in a triple-zeta basis, and MP2 in a quadruple-zeta one, in the DFT code (17 atoms): 61 s on one H200.", "search for a saddle point, with the learned potential OrbMol-v2, 2 runs (18 atoms): 219 to 499 s each on 4 vCPUs (AMD EPYC).", "CCSD(T) in a triple-zeta basis, and MP2 in a quadruple-zeta one, in the DFT code, 2 runs (12 atoms): 21 s each on 16 vCPUs (AMD EPYC).", "CCSD(T) in a triple-zeta basis, and MP2 in a quadruple-zeta one, in the DFT code (6 atoms): 16 s on 8 vCPUs (AMD EPYC).", "PBE0-D3(BJ) saddle search and vibrations, in the DFT code, 2 runs (18 atoms): 218 to 599 s each on 8 vCPUs (AMD EPYC)."]}